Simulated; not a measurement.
{"formula": "CaAl2Sb2O7", "space_group": "R32", "property": "piezoelectric response", "method": {"name": "r²SCAN, from the Berry phases and stresses of strained cells, the Born charges and the vibrations at Γ, at 0 K", "program": "dft", "known_error": "In our tests of r²SCAN on three crystals like wurtzite, d₃₃ was 2 to 20% from the measured one, and a soft crystal's coefficients, or those whose electrons' and atoms' parts largely cancel, can be much further off."}, "notes": ["The coefficients are the independent ones of one domain, in Voigt's notation, with x along a and y in the plane of a and b. e is for a held strain, and d for a free crystal. Both change sign in the inverted crystal.", "The values leave out spin–orbit coupling.", "The remaining notes are on the crystal's structure and ground state.", "The gap in r²SCAN is typically 20 to 30% too narrow, by our tests."], "caution": "Some of these results are doubtful; see the notes after them.", "structure": {"cell": {"a": 5.271, "c": 22.7}, "sites": [["Ca", "3a", 0, 0, 0], ["Al", "6c", 0, 0, 0.4239], ["Sb", "6c", 0, 0, 0.2221], ["O", "3b", 0, 0, 0.5], ["O", "18f", -0.0004, 0.6311, 0.0654]], "relaxed_in": "r²SCAN", "starting_structure": "a calculated one, made by putting other elements into a structure from the Materials Project or the Crystallography Open Database and relaxing it with the learned potential PET-OMat"}, "values": {"largest_longitudinal_e_C_per_m2": 0.08, "largest_longitudinal_d_pC_per_N": 1.0, "largest_shear_d_pC_per_N": 5.1, "size_of_hydrostatic_d_pC_per_N": 0.0, "largest_longitudinal_g_mV_m_per_N": 12.2, "largest_thickness_coupling_k2_percent": 0.1, "largest_shear_thickness_coupling_k2_percent": 0.4, "largest_clamped_film_e31f_C_per_m2": 0.17, "largest_harvesting_figure_GPa": 0.34, "e_C_per_m2": {"e11": -0.08, "e14": -0.09}, "d_pC_per_N": {"d11": -1.0, "d14": -4.9}, "elastic_constants_GPa": {"C11": 140, "C12": 70.7, "C13": 22.6, "C33": 118, "C44": 17.3, "C14": 1.7}}, "ground_state": {"method": "r²SCAN", "program": "dft", "energy_above_hull_meV_per_atom": 54, "magnetic_order": "none"}, "notes_on_the_results": {"notes": ["The longitudinal e is largest in size along a, at −0.08 C/m². Of that, +0.41 comes from the electrons with the atoms held, and −0.49 from the atoms' shifts, to which the vibration at 713 cm⁻¹ (63% O and 37% Al, by kinetic energy) gives −0.37.", "A plate's most nearly longitudinal thickness vibration has a coupling k² of up to 0.1%, with the plate's normal along a. Along it, the static permittivity with the cell held is 9.2, and the stiffness against stretching is 140 GPa. A shear thickness vibration's k² is up to 0.4%, with the normal along (x, y, z) = (0.00, 0.83, 0.56). Its motion is along (x, y, z) = (1.00, 0.00, 0.00), with an e of 0.09 C/m² in size and a stiffness at zero field of 31.0 GPa. The static permittivity along that normal is 8.3.", "In a film that its substrate holds in the plane, the transverse coefficient e₃₁,f, which is the charge on its faces for a stretch in the plane, is up to 0.17 C/m² in size, with the film's normal along a. With that normal, e₃₁,f is +0.17 C/m² for a stretch along (x, y, z) = (0.00, 0.87, −0.49), against −0.04 for one across that. Of the +0.17, −0.42 comes from the electrons with the atoms held, and +0.59 from the atoms' shifts, to which the vibration at 713 cm⁻¹ (63% O and 37% Al, by kinetic energy) gives +0.46. The harvesting figure e₃₁,f²/ε is up to 0.34 GPa, with the normal along a, where the film's relative permittivity is 9.2.", "In size, the largest longitudinal d is 1.0 pC/N, along a. The largest voltage coefficient g of a plate with electrodes on its faces, which is d over the free crystal's permittivity, both along its normal, is 12.2 mV m/N, along a. The largest shear coefficient of any cut is 5.1 pC/N in size, with the field along (x, y, z) = (0.00, −0.98, 0.20), and the shear in the plane normal to the field. The crystal isn't polar, so an equal pressure on all sides gives no polarisation.", "No total e here reaches 0.1 C/m², and two programs' values can differ by 0.02 C/m², so e and the figures that follow from it are rough."]}, "run_times": {"this_property": ["r²SCAN DFPT Γ-point phonons, permittivity and Born charges with their ground state (12 atoms, 49 k-points, further k-points of its own for the field's response): 37 s on 16 vCPUs (Intel Xeon).", "r²SCAN single point with Berry-phase polarisation, 5 runs (12 atoms, 5×5×5 k-mesh): 17 to 28 s each on 4 vCPUs (Intel Xeon), summing to 2.1 min.", "Together these used 18 vCPU-minutes."]}}